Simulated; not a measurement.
{"property": "XPS core-level shifts at a defect", "host": "bulk hexagonal BN", "formula": "BN", "space_group": "P6_3/mmc", "defect": "B on a site of N next to a vacancy of N", "symbol": "B_N–v_N(+1)", "charge": 1, "series": ["Core-level shifts of the host's atoms around native defects in bulk hexagonal BN"], "method": "Every value is calculated by DFT, and not measured, in the plane-wave PAW program VASP 6.6.1. The cell has 168 sites, on the measured lattice (Wyckoff, Crystal Structures, volume 1, 1963), with one mean-value k-point, a cutoff of 410 eV and the PAW files B_GW and N. The start is the lowest state of this charge in an earlier search of many sites, shapes and spins, in r²SCAN and HSE06. Its relaxation is in the meta-GGA r²SCAN, as a closed shell. That state's bonds, charges and core levels are used to choose at most three atoms, within 5.5 Å of the defect. On that structure, r²SCAN, the screened hybrid HSE06 and the GGA PBEsol give each one's binding energy as the difference of two total energies (ΔSCF), without and with a whole core hole. Its electron leaves the cell, the valence electrons relax, and the atoms and the other core electrons are held. The hole has no spin, and there is no spin–orbit coupling. Such an energy holds a constant of the PAW file, so only its shift is given, from a reference in the same supercell. Our own code aligns each cell with the perfect one by its far atoms' core levels, and takes out the potential of a charged defect's images, as Kumagai and Oba's point charges (Phys. Rev. B 89, 195205) in the crystal's calculated static permittivity. Bader charges are from critic2, with the smooth valence density summed in the whole density's basins, so they can differ from all-electron ones. The warm-ups start from neutral atoms' density, which in a charged cell draws a harmless warning from VASP's mixer (BRMIX).", "definitions": "A positive shift is to a higher binding energy. It's that between two peaks of one sample, with one Fermi level, in the limit of few defects. A defect that moves the Fermi level also moves all the peaks together, which isn't counted. A charged defect's own potential is counted, with no screening by free carriers or by a nearby defect of the other sign. The initial-state part is from the Kohn–Sham core level in the ground state, and the screening part is the rest, which is negative where the electrons screen the hole better than at the reference. The final state is the one that an SCF with a closed shell reached, and there are no satellites, widths or intensities. Few atoms lie beside a dilute defect, so a shift doesn't show that its peak could be seen. A small v is a vacancy.", "lab_check": "This method missed its lab check, whose mark was a mean miss of 25%. On 36 shifts of a host's atom with one or two known bonds changed, r²SCAN's mean miss was 0.63 eV, or 56% of the measured shifts' mean size (59% in HSE06 and 52% in PBEsol). Of the 34 that were measured at 0.3 eV or more, it gave 33 the right sign and 1 almost no shift, but it gave the smaller shift of Si–H in silicon the wrong sign. All are lines of O, C, Si, Ge or As, so no metal's line was checked, and none was measured at a lone defect in a bulk crystal. They are of the same bond at a surface, at an interface or in a film, where its strain, screening and charge differ. Our shift was too large in 13 of the 14 where our defect was charged (mostly O–H), and too small in 15 of the 22 where it was neutral. On 6 shifts between two forms of a guest, mostly in heavily doped or implanted samples, r²SCAN's mean miss was 2.55 eV (89%), with every sign right. Most of that miss is from two shifts in SiO₂ between forms of opposite charge, which it made about 2.5 times too large.", "known_error": "In our tests in r²SCAN, a cell about twice as large moved 35 shifts at 16 charged defects by a mean 0.02 eV (1.5% of their mean size) and at most 0.08, and 12 shifts at 6 neutral ones by a mean 0.04 eV (6%) and at most 0.15, at a deep defect in silicon. A cutoff of 600 eV with harder PAW files for the light elements moved 20 shifts by a mean 0.01 eV (0.7%). Like atoms' core levels in the perfect cells differ by up to 0.04 eV, and mostly by under 0.01, so a shift of under 0.1 eV means little. Searching 61 defects again, with three times the random moves, found a lower state at 7 of their 183 stable charges (4%).", "notes": ["In r²SCAN 0.24 electrons lie in Bader basins with no nucleus, in the vacancy or in bonds, and no atom's charge counts them.", "In our test on one pair of gas molecules, the frozen core of this PAW file for B made the B 1s shift 7% larger than all-electron ΔSCF's in PySCF."], "lines": [{"line": "B 1s", "atom": "B1", "which": "part of the defect itself, on no site of B's own or sharing one", "neighbours_in_r²SCAN": "3 B at 1.60 to 1.67 Å", "Bader_charge_in_r²SCAN_e": 0.49, "against": "the line of B in the perfect crystal", "no_value": {"r²SCAN": "With the core hole, the far atoms feel about half of the usual charge or less, by a rough test of ours. So unless a filled defect level is only polarised, the valence band may have given the defect much of an electron, leaving a hole spread over the cell, whose energy this cell can't give."}}, {"line": "N 1s", "atom": "N9", "which": "of the N at and around the defect, the one with the largest initial-state shift, which is on or near a site of its own, 2.5 Å from the nearest part of the defect", "neighbours_in_r²SCAN": "3 B at 1.37 to 1.49 Å", "Bader_charge_in_r²SCAN_e": -2.22, "against": "the line of N in the perfect crystal", "shift_eV": {"r²SCAN": 1.66, "HSE06": 1.71, "PBEsol": 1.56}, "agreement_between_methods": "The three methods agree on the sign. They span 0.15 eV, or 9% of their mean size.", "parts_in_r²SCAN_eV": {"initial_state": 1.77, "screening": -0.11}, "alignment_and_images_included_in_r²SCAN_eV": 0.61, "reference_sites_in_r²SCAN": [{"neighbours": "3 B at 1.45 Å", "Bader_charge_e": -2.22}]}, {"line": "B 1s", "atom": "B5", "which": "of the B at and around the defect, the one with the largest initial-state shift, which is on or near a site of its own, 1.6 Å from the nearest part of the defect", "neighbours_in_r²SCAN": "2 N at 1.37 to 1.38 Å", "Bader_charge_in_r²SCAN_e": 2.01, "against": "the line of B in the perfect crystal", "shift_eV": {"r²SCAN": 1.94, "HSE06": 2.28, "PBEsol": 1.83}, "agreement_between_methods": "The three methods agree on the sign. They span 0.45 eV, or 22% of their mean size.", "parts_in_r²SCAN_eV": {"initial_state": 2.92, "screening": -0.98}, "alignment_and_images_included_in_r²SCAN_eV": 0.62, "reference_sites_in_r²SCAN": [{"neighbours": "3 N at 1.45 Å", "Bader_charge_e": 2.22}]}], "structure_in_r²SCAN": {"shape": "One B lies on a 3-fold site of N, with 3 B at 1.60 to 1.67 Å. A 3-fold site of N is empty, 2.35 Å from the B.", "largest_force_eV_per_Å": 0.03, "triplet_above_the_closed_shell_at_this_structure_and_k_point_eV": 0.97, "nearest_and_most_shifted_atoms": {"columns": "atom, x, y and z (Å from the defect's middle), Bader charge (e), and initial-state shift (eV; B 1s and N 1s) from its own site in the perfect crystal, or for one of the defect's own atoms from its reference", "rows": ["B1 0.586 1.019 0.001 +0.49 -1.54", "B2 0.527 -0.651 0.003 +0.52 +0.91", "B3 -0.471 -2.418 0.002 +1.49 +1.54", "B4 -0.700 1.967 -0.009 +1.43 -0.44", "B5 -1.979 -0.154 -0.005 +2.01 +2.92", "B6 1.994 1.862 0.006 +1.44 -0.51", "N7 -1.757 -3.105 0.002 -2.21 +1.29", "N8 1.889 -1.115 0.002 -2.16 +1.22", "N9 -3.070 -0.988 0.000 -2.22 +1.77", "N10 -1.924 1.223 -0.009 -2.20 +1.52", "N11 0.711 -3.226 0.001 -2.22 +0.81", "N12 3.221 1.135 0.005 -2.21 +0.57", "N13 -0.634 3.377 -0.005 -2.20 +0.72", "N14 1.939 3.310 0.004 -2.19 +0.62", "B15 -3.047 -2.444 0.002 +2.23 +1.29", "B16 3.157 -0.313 0.003 +2.22 +1.09", "B17 -4.367 -0.250 0.001 +2.22 +1.34"]}, "primitive_cell_Å": ["2.5040 0.0000 0.0000", "-1.2520 2.1685 0.0000", "0.0000 0.0000 6.6610"], "supercell_matrix": [[-2, 3, -1], [-2, 3, 1], [5, 3, -1]], "nearest_image_Å": 12.8}, "run_times": ["r²SCAN relaxation in VASP, with core levels and a triplet's single point (167 atoms): 433 s on 16 vCPUs (Intel Xeon).", "r²SCAN relaxation of the perfect cell in VASP, with core levels (168 atoms): 107 s on 16 vCPUs (AMD EPYC).", "r²SCAN single point in VASP, and its Bader charges in critic2, 2 runs (167 to 168 atoms): 186 to 213 s each on 16 vCPUs (AMD EPYC, Intel Xeon).", "r²SCAN single points without a core hole and with each, in VASP, from a semilocal warm-up, 3 runs (167 to 168 atoms): 447 to 498 s each on 16 vCPUs (AMD EPYC, Intel Xeon).", "HSE06 single point without a core hole, in VASP, from a semilocal warm-up, 2 runs (167 to 168 atoms): 482 to 569 s each on 16 vCPUs (AMD EPYC, Intel Xeon).", "HSE06 single point with a core hole, in VASP, from a semilocal warm-up, 4 runs (167 to 168 atoms): 361 to 596 s each on 16 vCPUs (AMD EPYC).", "PBEsol single points without a core hole and with each, in VASP, from a semilocal warm-up, 3 runs (167 to 168 atoms): 134 to 202 s each on 16 vCPUs (AMD EPYC, Intel Xeon).", "PBEsol single point without a core hole, in VASP, from a semilocal warm-up (168 atoms): 57 s on 16 vCPUs (AMD EPYC)."]}